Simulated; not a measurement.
{"film": "amorphous In–Si oxide (In:Si = 14:1)", "defect": "one added H", "series": "Added H atoms in amorphous In–Si oxide (In:Si = 14:1), from site to site", "method": "Plane-wave PAW DFT in our DFT code, at the one k-point (¼, ¼, ¼) and at the film's own fixed lattice. r²SCAN found the structures, with the middle of a smooth cutoff at 330 eV in the searches and then at 540 eV. HSE06, DD-PBE0 and HISS are single points at those structures, at 510 eV. DD-PBE0 has 1/ε∞ = 0.252 of exact exchange, by the film's calculated ε∞, and HISS is a double range-separated hybrid. An even number of electrons was relaxed without spin, and then tested for a lower magnetic state in r²SCAN, but in the hybrids only at saddles with a narrow gap. \"HSE06, relaxed\" is no single point, but has each structure converged again in HSE06. At each charge DFT relaxed starting structures about the site, and for a full shell that stayed there a learned potential proposed more. The lowest form at the site was taken, which needn't be the lowest in the cell. Where hops were searched, it then settled, step by step, into any lower minimum that it reaches with its electrons kept, either over less than 0.2 eV or, if that minimum is no hop away, by a way no higher than its lowest hop. Values are for the settled form unless they say otherwise. H was searched throughout one sphere, of radius 3.5 Å about an O, so its forms lie at different places. At +1 it's a hydroxyl. At −1 it was searched as H⁻ on metal, and separately as a hydroxyl beside two electrons that metals trap within 4.2 Å of the H, and a level takes the lower of those in each method unless it says otherwise. That second search mostly began by drawing two metals together as the O between them made way, or by making room for a lone pair on any Sn, Sb or Ge. It had no learned potential, hops or settling, so how fast its form arises is unknown, and charge 0 wasn't started from it. A formation energy has the Fermi level at the conduction edge, counts O from ½O₂ and H from ½H₂ at rest, and has Kumagai and Oba's correction for a charge's images. A level (q/q′) is the Fermi level at which those charges tie. Levels are counted from the same method's conduction edge in the perfect cell, with its atoms at rest, so a negative one is in the gap and a positive one in the band. That edge is at Γ, from a 2×2×2 mesh. Electrons that spread over more than a quarter of the atoms are the band's, and give no value. Atoms' shares and charges, lengths and harmonic wavenumbers are r²SCAN's. A free energy adds the ideal gas and three modes for each atom that comes or goes, and no other change in the film's vibrations or edges. To see whether the glass itself had relaxed, each full shell's form was undone, with any missing O put back in the best of up to 25 holes. A form one hop away wasn't, and may include such a gain. It's the end of one of the lowest few hops, and others may end lower. A metal counts as bonded to O and to H within 2.65 and 2.45 Å for In and 2.15 and 1.95 Å for Si. A bond to O is broken or made if it passes that by 0.15 Å on both sides. Coordinates are in Å from the O, the vacant site, the H or the middle of two H.", "film's_making": "The film is modelled by 6 cubic and periodic cells of 152 atoms, with no surface and no hydrogen of their own. They're fully oxidised (In at +3, Si at +4), so no cation dopes them, and they have no carriers. A learned potential cooled each from a melt, at 30 K/ps from 1,900 to 700 K, at no pressure. Its cations began mixed at random, and cells so small can't show whether they would separate. 1 more of this film's cells was dropped for beginning to crystallise. r²SCAN relaxed the cells to zero pressure, though a cube keeps a shear stress, mostly of 1 to 2 GPa, and aged them: it put a vacancy (neutral, and +2) or a proton at each O, or a hydride beside each metal atom, relaxed, undid that and relaxed again, and kept forms that were over 0.04 eV lower with no O–O or metal–metal bond. A wider search can still find lower ones. A sputtered or ALD film isn't made so, and its structure may differ.", "known_errors": "A random sample of defects was repeated, across some tens of amorphous oxides of In or Sn with various other cations. At the same structures, 34 r²SCAN levels differed in VASP by 0.03 eV, and 70 formation energies by 0.05 (root mean squares; 2 and 4% of the gap). From each method's conduction edge, 136 levels lay on average 0.53 eV higher in r²SCAN than in the RPA with G₀W₀'s edge, and 0.38 higher in HSE06 (20 and 14% of G₀W₀'s gap). DD-PBE0's and HISS's differed from the RPA's by 2 and 4% of it (root mean squares), though their gaps are 19 and 23% wider. None of those was a one-electron level, or that of a hydroxyl's own search. At 16 sites in ten oxides with other cations than In, Ga and Zn, about 50% more starts were added to r²SCAN's search for a hydroxyl at −1. Fourteen kept their energy within 0.05 eV. One came out 0.09 eV higher, and one 0.74 lower, which lowers its level by about a third of r²SCAN's gap. The following tests are of the same methods in amorphous In–Ga–Zn oxides. At 34 sites r²SCAN's search was repeated with twice the effort and another seed. Of their 60 forms, 49 kept their energy within 0.05 eV. Seven came out lower, by up to 0.4 eV (about 30% of r²SCAN's gap), and four higher, by up to 0.75. Forms in five compositions were relaxed again in cells eight times as large, in r²SCAN at the lower cutoff and with no new search. Some bare vacancies then gave their electrons to the band, and fell by 0.4 to 1.5 eV (30% of r²SCAN's gap or more), so the small cell can hold forms that a film wouldn't. They were all three neutral ones whose filled level lay within 0.3 eV of the conduction edge, three of 13 from there to 0.7, and seven of nine at +1 within 0.6, but none of 13 deeper forms. With electrons kept at the defect, 39 levels moved by 0.05 eV (root mean square; 4% of that gap), and 81 formation energies by 0.06, but 20 others, in which more than five atoms move over 0.5 Å, by 0.18 (15%). Those tests were made before the hydroxyl was searched at −1. With about twice the starts its energy stayed within 0.05 eV at 17 of 24 sites, fell at six, by up to 0.3 eV (about 25% of r²SCAN's gap), and rose at one, by 0.4. A site then also starts from the whole cell's other minima, which lowered about one in eight, by a median of 0.3 eV and up to 1.2. Others may be missed by as much. In cells eight times as large, 20 forms with two electrons trapped beside one H were relaxed again too. Five of the nine whose filled level lay over r²SCAN's conduction edge or within 0.3 eV of it gave them to the band, but none of 11 deeper ones. With their electrons kept, their levels moved by 0.05 eV (root mean square; 3% of r²SCAN's gap). With the hydroxyl, 13 r²SCAN levels differed in VASP by 0.02 eV (2% of the gap), and 11 lay on average 0.57 eV over the RPA's, HSE06's 0.36 over, DD-PBE0's 0.04 under and HISS's 0.06 over (19, 12, 1 and 2% of G₀W₀'s gap). The correction for images puts its whole charge at the H, which by a model of two point charges lowers its level by about 0.02 eV.", "lab_check": "Nothing that this method gives for defects in this film has been checked against measurements. Against six measured amorphous oxides with Sn or Mg, HSE06's gaps were on average 31% too narrow, and HISS's and DD-PBE0's 12 and 15% off (root mean squares). What follows is of the same method in oxides of In, Ga and Zn alone. We found no measured thermodynamic level or formation energy of this defect in an amorphous film, so those and their trends with composition are unchecked. r²SCAN and HSE06 make H a shallow donor in crystalline ZnO, In₂O₃ and β-Ga₂O₃, as H or muonium is observed to be, while DD-PBE0 and HISS put its (+1/−1) level 0.3 eV under β-Ga₂O₃'s conduction edge. In dense amorphous InGaZnO₄ each method makes the lowest H⁺ stabler than the lowest H⁻ up to the conduction edge, in all eight cells, and in HSE06 no neutral atom was stable at any of 58 sites, as measured carriers and muons imply. A hydroxyl beside two trapped electrons, which was searched after that check, is stabler than the cell's lowest H⁺ at the edge in one of them in DD-PBE0 and HISS, and in none in r²SCAN or HSE06. With no bar set, H⁻'s filled level there (at the 50 or so sites where it stood out from the valence band) was on average 27% shallower in HSE06 than a measured state that grows with H but may be OH's, and 3 to 6% deeper in HISS and DD-PBE0. Five of hydrogen's harmonic wavenumbers in crystalline ZnO and In₂O₃ were 5.3% from measured ones in r²SCAN (root mean square, with the stretches' anharmonicity taken out), which just misses our bar of 5%. HSE06's gap of amorphous InGaZnO₄ is 21% under measured ones, and DD-PBE0's and HISS's are 8 to 9% over.", "cell": {"atoms": "In56 Si4 O92", "side_Å": 12.57, "film's_density_g/cm³": 6.66}, "site": "cell 3, site 81, an O that was chosen at random, apart from its cell's others", "cell's_gap_eV": {"r²SCAN": 1.12, "HSE06": 2.11, "DD-PBE0": 2.82, "HISS": 3.08, "HSE06, relaxed": 2.18}, "calculated_static_permittivity_in_the_correction": 15.2, "charges": [{"charge": "+1", "starting_structures": "56, of which 14 went to another place or bonding", "hydrogen_is": "a hydroxyl", "hydrogen": [{"nearest_O_Å": 0.995, "next_O_Å": 1.67, "between_those_O_Å": 2.64, "nearest_O's_metals": "In at 2.19 Å (5 O), In at 2.21 Å (6 O), In at 2.37 Å (6 O)", "Bader_charge_e": 0.61}], "from_the_chosen_site_Å": 2.93, "film's_change": {"furthest_move": "O by 0.81 Å", "move_over_0.5_Å": "1 O", "bonds_broken": "2 In–O", "bonds_made": "1 In–O"}, "atoms_within_3.5_Å_xyz": "H 0.00 0.00 0.00; O 0.79 0.54 -0.28; O -1.18 -0.74 0.92; O -1.81 1.01 -1.11; In 1.53 0.95 1.74; In 1.90 -0.74 -1.69; In -1.73 -1.95 -0.63; O 0.14 -2.15 -1.65; In -2.28 1.15 1.00; In -0.11 1.93 -1.98; O 1.59 -1.10 2.32; In -0.48 -1.57 2.70; O -0.02 0.69 3.19; O 1.07 0.45 -3.27", "H's_wavenumbers_cm⁻¹": [3118, 1137, 1000], "formation_energy_eV": {"r²SCAN": -1.35, "HSE06": -1.28, "DD-PBE0": -0.98, "HISS": -0.96, "HSE06, relaxed": -1.26}, "of_which_the_images'_correction_in_r²SCAN_eV": 0.08, "to_add_for_a_free_energy_eV": {"for its H, against 0.05 bar of H₂": {"100 °C": 0.44}}}, {"charge": "0", "searched_without": "any start from the hydroxyl beside trapped electrons, which with one electron may be a form too, and the lowest", "starting_structures": "2, of which 2 gave electrons to the conduction band", "no_form": "r²SCAN found none here, and the hybrids weren't tried."}, {"charge": "−1", "searched_as": "H⁻ on metal", "starting_structures": "45, of which 2 went to another place or bonding and 8 gave electrons to the conduction band", "hydrogen_is": "H on metal", "hydrogen": [{"nearest_O_Å": 2.419, "its_metals": "In at 1.92 Å (5 O), In at 1.95 Å (5 O)", "Bader_charge_e": -0.45}], "from_the_chosen_site_Å": 3.17, "film's_change": {"furthest_move": "O by 0.72 Å", "move_over_0.5_Å": "1 O and 1 In", "bonds_broken": "3 In–O", "bonds_made": "2 In–O"}, "atoms_within_3.5_Å_xyz": "H 0.00 0.00 0.00; In -0.48 1.32 -1.31; In 0.24 0.63 1.83; O -0.26 2.33 0.60; O 1.86 -1.66 0.50; O -0.80 -1.95 -1.61; O 1.03 0.29 -2.45; O -0.15 -1.47 2.23; O -2.60 -0.43 0.78; In 1.26 -1.98 -1.67; In -1.95 -2.33 0.11; Si 0.90 -2.50 1.52; O 2.29 1.38 1.52; O -2.46 1.04 -2.08; O -1.55 0.74 2.95", "H's_wavenumbers_cm⁻¹": [1284, 1172, 615], "highest_filled_Kohn–Sham_level_with_over_8%_on_H,_where_near_or_over_the_valence_edge_eV": {"HSE06": -1.8, "DD-PBE0": -2.5, "HISS": -2.63, "HSE06, relaxed": -1.86}, "formation_energy_eV": {"r²SCAN": 1.51, "HSE06": 1.38, "DD-PBE0": 1.06, "HISS": 0.95, "HSE06, relaxed": 1.35}, "of_which_the_images'_correction_in_r²SCAN_eV": 0.09, "a_lower_form_one_hop_away": {"hop": "H moves among the metals", "barrier_in_r²SCAN_eV": 1.17, "formation_energy_eV": {"r²SCAN": 1.44, "HSE06": 1.32, "DD-PBE0": 1.0, "HISS": 0.87, "HSE06, relaxed": 1.27}}, "to_add_for_a_free_energy_eV": {"for its H, against 0.05 bar of H₂": {"100 °C": 0.31}}}, {"charge": "−1", "searched_as": "a hydroxyl beside two trapped electrons", "starting_structures": "92, of which 58 gave electrons to the conduction band, 4 trapped their charge elsewhere in the film and 10 went to another place or bonding", "hydrogen_is": "a hydroxyl", "hydrogen": [{"nearest_O_Å": 0.981, "next_O_Å": 1.91, "between_those_O_Å": 2.87, "nearest_O's_metals": "In at 2.13 Å (6 O), In at 2.23 Å (5 O), In at 2.48 Å (4 O)", "Bader_charge_e": 0.59}], "trapped_electrons": {"of_the_highest_filled_level": "In with 4 O has 19% (and gains 0.59 e), In with 4 O has 13% (and gains 0.38 e)", "closest_of_those_metals": "In–In at 2.79 Å, against 3.61 in the perfect film"}, "from_the_chosen_site_Å": 3.0, "film's_change": {"furthest_move": "In by 1.24 Å", "move_over_0.5_Å": "1 In and 1 O", "bonds_broken": "3 In–O", "bonds_made": "2 In–O"}, "atoms_within_3.5_Å_xyz": "H 0.00 0.00 0.00; O 0.68 0.57 -0.42; O -1.34 -0.83 1.08; O -1.91 0.54 -1.23; In 0.31 1.87 1.66; In 1.83 -0.72 -1.65; In -1.81 -1.68 -0.72; O 0.07 -2.13 -1.59; In -0.46 1.98 -1.72; In -2.34 1.09 1.24; O 1.36 -1.10 2.52; In -0.63 -1.58 2.86", "H's_wavenumbers_cm⁻¹": [3405, 1093, 834], "trapped_electrons'_Kohn–Sham_level_eV": {"r²SCAN": 0.15, "HSE06": -0.28, "DD-PBE0": -0.93, "HISS": -0.71, "HSE06, relaxed": -0.49}, "formation_energy_eV": {"r²SCAN": 0.73, "HSE06": 0.43, "DD-PBE0": 0.13, "HISS": 0.09, "HSE06, relaxed": 0.37}, "of_which_the_images'_correction_in_r²SCAN_eV": 0.1, "to_add_for_a_free_energy_eV": {"for its H, against 0.05 bar of H₂": {"100 °C": 0.45}}, "relaxed_at_+1,_in_r²SCAN_at_the_lower_cutoff": {"over_the_form_given_at_+1_eV": 0.0, "film's_furthest_atom_from_its_first_place_Å": 0.81}}], "level_(+1/−1)_from_the_conduction_edge_eV": {"r²SCAN": 1.04, "HSE06": 0.86, "DD-PBE0": 0.55, "HISS": 0.52, "HSE06, relaxed": 0.82}, "that_level_with_each_form_at_−1_eV": {"searched as H⁻ on metal": {"r²SCAN": 1.43, "HSE06": 1.33, "DD-PBE0": 1.02, "HISS": 0.95, "HSE06, relaxed": 1.3}, "searched as a hydroxyl beside two trapped electrons": {"r²SCAN": 1.04, "HSE06": 0.86, "DD-PBE0": 0.55, "HISS": 0.52, "HSE06, relaxed": 0.82}}, "that_level_with_the_lower_forms_one_hop_away_eV": {"r²SCAN": 1.04, "HSE06": 0.86, "DD-PBE0": 0.55, "HISS": 0.52, "HSE06, relaxed": 0.82}, "stable_charge_at_the_conduction_edge,_before_any_hop": {"r²SCAN": "+1", "HSE06": "+1", "DD-PBE0": "+1", "HISS": "+1", "HSE06, relaxed": "+1"}, "those_methods_agree_on_it": true, "notes": ["In the second form at −1, in r²SCAN and HSE06, the highest filled level lies over the conduction edge or within 0.3 eV of it, so in a larger cell the band may take its electrons."], "note_on_the_runs": "A run of rough relaxations has up to four, with the time of all and the steps of the longest.", "run_times": ["rough r²SCAN relaxations of a search, in our DFT code, 58 runs (152 to 153 atoms): 63 to 2,261 s each on 4 vCPUs (AMD EPYC, Intel Xeon).", "relaxations with a learned potential, and not DFT, 2 runs (153 atoms): 3 to 10 s each on one shared H100.", "r²SCAN relaxation and single point, in our DFT code, 5 runs (152 to 153 atoms): 184 to 256 s each on 8 vCPUs (AMD EPYC, Intel Xeon).", "single points in HSE06, DD-PBE0, HISS, with the search for lower states, in our DFT code, 4 runs (152 to 153 atoms): 560 to 2,003 s each on 16 vCPUs (AMD EPYC, Intel Xeon).", "HSE06 relaxation and single point, in our DFT code, 4 runs (152 to 153 atoms): 311 to 930 s each on 16 vCPUs (AMD EPYC, Intel Xeon).", "r²SCAN force constants by finite differences, in our DFT code, 3 runs (153 atoms): 253 to 559 s each on 8 vCPUs (AMD EPYC, Intel Xeon).", "the molecule H₂ in each method, in our DFT code (2 atoms): 55 s on one H200.", "single points in r²SCAN, HSE06, DD-PBE0, HISS, with the search for lower states, in our DFT code (152 atoms): 110 s on one H100.", "single points in HSE06, with the search for lower states, in our DFT code (152 atoms): 41 s on one H100."]}